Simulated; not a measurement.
{"formula": "Na2TiS3", "space_group": "C2/m", "property": "effective masses", "method": {"name": "r²SCAN without spin–orbit coupling or phonons, as the bare bands' conductivity masses, averaged over each edge's carriers at 300 K", "program": "The DFT code and BoltzTraP2 26.3.1", "known_error": "In our tests against HSE06 with spin–orbit coupling, r²SCAN's mean masses were 8% off for the electrons of 12 semiconductors and 13% off for the holes of nine, which were mostly too light."}, "notes": ["A carrier's mass is the harmonic mean over directions.", "The distance to the next band is the least at one k-point, among the states within 0.1 eV of the edge.", "Coordinates of k are in the reciprocal axes of the conventional cell.", "The remaining notes are on the crystal's structure and ground state.", "The gap in r²SCAN is typically 20 to 30% too narrow, by our tests."], "caution": "Some of these results are doubtful; see the notes after them.", "structure": {"cell": {"a": 6.432, "b": 11.173, "c": 6.864, "beta": 108.69}, "sites": [["Na", "2a", 0, 0, 0], ["Na", "2d", 0, 0.5, 0.5], ["Na", "4g", 0, 0.3452, 0], ["Ti", "4h", 0, 0.1695, 0.5], ["S", "4i", 0.2012, 0, 0.7113], ["S", "8j", 0.2421, 0.1858, 0.2865]], "relaxed_in": "r²SCAN", "starting_structure": "a calculated one from the Alexandria database"}, "values": {"electron_mass_mₑ": 2.7, "electron_masses_by_direction_mₑ": {"along a": 1.6, "along b": 2.5, "normal to the ab plane": 7.7}, "electron_density_of_states_mass_mₑ": 7.3, "effective_density_of_conduction_states_at_300_K_per_cm3": 4.9e+20, "conduction_bottom_at": "near k = (0.46, 0.43, −0.23)", "distance_to_the_next_conduction_band_eV": 0.01, "hole_mass_mₑ": 0.76, "hole_masses_by_direction_mₑ": {"along a": 0.37, "along b": 0.89, "normal to the ab plane": 6.8}, "hole_density_of_states_mass_mₑ": 1.2, "effective_density_of_valence_states_at_300_K_per_cm3": 3.2e+19, "valence_top_at": "Γ", "distance_to_the_next_valence_band_eV": 0.01}, "ground_state": {"method": "r²SCAN", "program": "dft", "energy_above_hull_meV_per_atom": 0, "magnetic_order": "none"}, "notes_on_the_results": {"notes": ["HSE06 puts the conduction bottom at zone-boundary point k = (0, 1, 0), so the electrons' masses may differ from these.", "The remaining notes are on the crystal's structure and ground state.", "Learned potentials relaxed some other structures of this formula and put them higher, and DFT didn't calculate them, so one may still be lower."]}, "run_times": {"this_property": ["r²SCAN single point with band energies, 5 runs (12 atoms, 36 k-points): from 7 s (bands at 77 k-points) to 19 s (bands at 320 k-points) on 16 vCPUs, summing to 61 s.", "r²SCAN single point with band energies (12 atoms, 36 k-points, bands at 1 k-point): 11 s on 4 vCPUs (Intel Xeon).", "BoltzTraP2, band interpolation and Boltzmann transport (12 atoms, 7 bands, 581 irreducible k-points): 7 s on 4 vCPUs (Intel Xeon).", "Together these used 17 vCPU-minutes."]}}